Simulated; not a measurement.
{"formula": "Sr3Ge2Si2", "space_group": "Immm", "property": "Bader charges", "method": {"name": "r²SCAN, with Bader's analysis of the density", "program": "our DFT code", "known_error": "In our tests on over 100 crystals, our DFT code's and VASP's mean charges of an element differed by 0.01 e in the median, and by about 0.3 e at most, in perchlorates, where our DFT code's match a calculation with all the electrons."}, "notes": ["Sites are numbered by element in the order of the structure's list, and are given only where an element's atoms differ by 0.05 e or more.", "A Bader charge is not an oxidation state: in a salt it's usually smaller, and in an alloy it also counts how the atoms share the space.", "Our own script averages the atoms' charges, and gives any maximum of the density on a bond between two like atoms of a non-metal or metalloid to those atoms.", "Electrons between the atoms, as in an electride, count as an atom's unless the density has a maximum there."], "structure": {"cell": {"a": 4.098, "b": 4.798, "c": 18.644}, "sites": [["Sr", "2a", 0, 0, 0], ["Sr", "4j", 0.5, 0, 0.1818], ["Ge", "4j", 0.5, 0, 0.3595], ["Si", "4i", 0, 0, 0.4353]], "relaxed_in": "r²SCAN", "starting_structure": "a calculated one from the Open Quantum Materials Database"}, "values": {"mean_charges_e": {"Sr": 1.3, "Ge": -1.23, "Si": -0.72}, "charges_of_unlike_sites_e": {"Sr1": 1.35, "Sr2": 1.27}, "mean_basin_volumes_Å3": {"Sr": 20.9, "Ge": 34.4, "Si": 25.8}}, "ground_state": {"method": "r²SCAN", "program": "our DFT code", "energy_above_hull_meV_per_atom": 37, "magnetic_order": "none"}, "run_times": {"this_property": ["Our DFT code, r²SCAN single point with Bader charges (7 atoms, 512 k-points): 22 s on 4 vCPUs (AMD EPYC)."]}}